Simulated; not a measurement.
{"material": "amorphous Si₄₄B₃₁C₂₀H₅ at 1.994 g/cm³", "family": "covalent amorphous films", "design": {"base": "Si", "second": "B", "second_percent": 31, "third": "H", "third_percent": 5, "fourth": "C", "fourth_percent": 20, "packing": 82}, "nominal_atomic_percent": {"B": 31.0, "C": 20.0, "H": 5.0, "Si": 44.0}, "method": "One cell of this glass, which learned potentials quenched from the melt and DFT then relaxed. One cell's values scatter about the glass's. Springs hindered gas molecules from forming while it was hot, and where there is Si they also hinder any O from bonding to C or H. The density is an input. So fast a quench leaves far more dangling bonds than a real film has, and the composition may really crystallise or unmix. VASP then calculated the cells in r²SCAN+rVV10 at one k-point, without spin. A cell counts as relaxed if no force is over 0.15 eV/Å. A learned potential proposes how the ions follow a strain or a field, and directions in which it slides are pinned. That can leave one cell's modulus a fifth too high. The moduli are Voigt's averages, an upper bound. Neighbours are counted within 0.4 Å of the sum of their covalent radii but not across four-membered rings, and their means are over the atoms other than hydrogen. The mean bond length averages each kind of bond's median, and leaves out bonds to hydrogen. The formation energy is from the elements' crystals and molecules, whose runs had their own cutoff and k-meshes, with no correction. The electrons' responses are plain r²SCAN's. The spectrum is of independent electrons on a finer mesh, with the empty bands raised by HSE06's shift. The index is at 633 nm, from ε∞ in a finite field, with that spectrum's dispersion. A defect's absorption can pull a cell's index below √ε∞.", "check_against_measurements": {"summary": "Against measurements on deposited films, at their measured densities, this method's mean error, and its root-mean-square error in a change, were: Young's modulus 15% high and 31% (9 cases, and 4 with no value); index 31% high and 76% (10 cases, and 7 with no value); dielectric constant κ 4% low and 23% (13 cases, and 1 with no value). Over amorphous materials of all sorts, they were 1% high and 2% for 50 bond lengths, and 1% high and 13% for 53 coordination numbers. The index did no better than predicting no change. No formation energy or thermal conductivity was compared.", "properties": {"Young's modulus": {"bar": "missed, with an error in a change of 31%, against a bar of 22% and 143% for predicting no change", "least_change_taken_as_resolved": "37%"}, "dielectric constant κ": {"bar": "missed, with an error in a change of 23%, against a bar of 15% and 40% for predicting no change", "least_change_taken_as_resolved": "27%"}, "mean bond length": {"bar": "missed, with an error in a change of 2.7% among films, against a bar of 2% and 22% for predicting no change", "least_change_taken_as_resolved": "4%"}, "mean coordination number": {"bar": "missed, with an error in a change of 13% (15% among films), against a bar of 10% and 69% for predicting no change", "least_change_taken_as_resolved": "17%"}}, "failed": {"refractive index": "an error in a change of 76%, against a bar of 3.5% and 18% for predicting no change"}}, "atoms_in_the_cell": {"B": 33, "C": 21, "H": 5, "Si": 47}, "density_g_per_cm3": 1.994, "youngs_modulus_gpa": 114.827, "mean_coordination": 4.01, "mean_bond_length_angstrom": 2.007, "formation_energy_ev_per_atom": 0.398, "pressure_gpa": -5.342, "bulk_modulus_gpa": 69.314, "shear_modulus_gpa": 46.91, "hse06_gap_between_levels_at_gamma_ev": 0.537, "failures": ["It gave no response to a field. Its ε∞ was very uneven or far too large, as a level in the gap can make it, and is left out."], "structure_from_the_learned_potential": {"cubic_cell_side_angstrom": 11.722, "positions_angstrom": {"B": [[4.984, 9.187, 7.54], [5.826, 3.685, 7.342], [11.391, 3.134, 1.978], [6.868, 1.952, 8.128], [5.122, 2.285, 8.185], [6.827, 4.991, 11.189], [6.37, 4.882, 4.826], [1.375, 0.525, 5.798], [6.986, 7.688, 1.103], [6.361, 6.62, 5.034], [2.003, 8.145, 5.902], [8.118, 6.778, 1.897], [3.286, 7.295, 5.261], [5.666, 0.681, 8.161], [5.242, 5.142, 0.373], [5.471, 3.07, 2.945], [2.491, 3.812, 5.374], [4.793, 10.478, 4.405], [7.572, 3.296, 11.232], [7.936, 11.117, 2.356], [10.827, 2.479, 4.402], [6.554, 2.268, 0.678], [7.673, 11.308, 5.995], [10.616, 11.477, 2.598], [8.61, 7.054, 3.603], [1.631, 8.565, 2.514], [5.766, 3.593, 11.194], [6.759, 0.777, 6.814], [1.935, 0.646, 11.658], [4.818, 1.11, 6.766], [2.367, 3.498, 7.037], [6.806, 5.995, 0.852], [7.508, 8.291, 2.608]], "C": [[6.306, 4.301, 3.338], [0.607, 8.301, 5.476], [1.265, 0.352, 1.377], [2.402, 0.638, 4.648], [9.159, 0.286, 2.442], [1.1, 7.36, 2.019], [10.842, 10.003, 3.248], [5.044, 1.9, 3.832], [9.366, 7.749, 4.812], [2.097, 9.715, 3.297], [11.552, 5.493, 4.439], [11.668, 0.647, 1.709], [0.175, 11.315, 5.634], [11.051, 1.882, 1.056], [0.296, 4.509, 1.73], [8.965, 5.791, 2.718], [6.252, 3.837, 5.914], [9.222, 11.042, 5.659], [7.824, 9.751, 3.206], [10.231, 3.064, 3.167], [7.944, 3.016, 1.07]], "H": [[10.92, 9.238, 2.464], [4.405, 5.809, 11.553], [0.632, 7.372, 1.036], [2.149, 5.623, 0.079], [11.321, 1.986, 0.007]], "Si": [[2.666, 2.541, 11.51], [1.489, 10.107, 9.122], [4.92, 5.338, 2.558], [5.002, 10.72, 8.982], [1.639, 1.679, 7.549], [4.782, 0.208, 2.927], [3.432, 2.155, 4.82], [1.172, 4.508, 0.009], [4.922, 7.284, 6.418], [7.863, 7.507, 6.013], [10.907, 9.167, 8.599], [6.347, 0.181, 1.136], [3.702, 8.893, 4.026], [10.443, 0.53, 4.793], [9.354, 9.596, 4.298], [11.572, 3.359, 7.672], [0.511, 9.825, 4.472], [2.925, 4.693, 8.588], [6.683, 10.387, 4.568], [5.069, 5.545, 8.045], [4.259, 3.091, 9.834], [10.591, 11.011, 7.001], [2.426, 11.517, 2.855], [1.132, 5.787, 2.937], [3.032, 5.464, 4.302], [3.708, 11.4, 5.824], [6.638, 6.309, 9.654], [5.329, 10.314, 11.277], [6.001, 2.103, 5.454], [0.599, 5.064, 9.211], [2.953, 9.568, 7.226], [8.425, 9.013, 9.17], [0.384, 3.859, 5.331], [11.037, 7.01, 5.471], [10.488, 4.883, 3.066], [9.324, 2.014, 1.82], [7.003, 9.54, 7.163], [10.506, 1.356, 8.605], [5.566, 7.514, 3.214], [7.637, 4.574, 2.088], [3.04, 10.813, 10.804], [6.744, 8.422, 10.934], [10.896, 6.793, 7.957], [0.956, 0.677, 9.634], [8.512, 6.819, 8.214], [4.571, 3.224, 1.115], [8.207, 2.288, 9.53]]}}, "structure_relaxed_by_dft": {"cubic_cell_side_angstrom": 11.722, "positions_angstrom": {"B": [[4.957, 9.173, 7.6], [5.884, 3.643, 7.407], [11.415, 3.151, 1.945], [6.891, 1.839, 8.241], [5.188, 2.212, 8.271], [6.912, 5.039, 11.139], [6.411, 4.809, 4.919], [1.346, 0.471, 5.754], [7.122, 7.737, 0.988], [6.293, 6.539, 5.179], [1.977, 8.23, 5.958], [8.045, 6.72, 1.963], [3.268, 7.362, 5.246], [5.69, 0.597, 8.278], [5.352, 5.213, 0.363], [5.498, 3.085, 3.018], [2.475, 3.868, 5.208], [4.77, 10.497, 4.358], [7.654, 3.357, 11.254], [7.956, 11.121, 2.38], [10.839, 2.479, 4.445], [6.6, 2.312, 0.65], [7.678, 11.318, 5.936], [10.622, 11.49, 2.58], [8.678, 7.042, 3.584], [1.571, 8.579, 2.407], [5.835, 3.652, 11.161], [6.742, 0.602, 6.911], [1.959, 0.753, 11.639], [4.892, 0.932, 6.872], [2.474, 3.4, 6.852], [6.929, 6.019, 0.838], [7.467, 8.289, 2.563]], "C": [[6.349, 4.295, 3.412], [0.628, 8.292, 5.437], [1.272, 0.376, 1.353], [2.377, 0.614, 4.612], [9.154, 0.334, 2.538], [0.958, 7.384, 2.0], [10.818, 9.986, 3.186], [4.946, 1.924, 3.857], [9.349, 7.755, 4.818], [2.089, 9.697, 3.21], [11.562, 5.51, 4.449], [11.673, 0.653, 1.713], [0.143, 11.264, 5.579], [11.059, 1.899, 1.048], [0.326, 4.521, 1.709], [9.017, 5.786, 2.75], [6.361, 3.71, 5.986], [9.204, 11.021, 5.656], [7.806, 9.738, 3.194], [10.269, 3.062, 3.181], [7.964, 3.062, 1.12]], "H": [[10.857, 9.229, 2.389], [4.483, 5.876, 11.587], [0.3, 7.355, 1.131], [2.159, 5.729, 0.03], [11.284, 1.973, 11.701]], "Si": [[2.717, 2.649, 11.521], [1.458, 10.148, 9.165], [4.952, 5.345, 2.612], [4.929, 10.66, 9.069], [1.667, 1.653, 7.475], [4.777, 0.222, 2.895], [3.199, 2.234, 4.516], [1.211, 4.578, 11.712], [4.842, 7.297, 6.471], [7.848, 7.495, 6.015], [10.91, 9.153, 8.587], [6.387, 0.218, 1.096], [3.701, 8.901, 3.957], [10.397, 0.506, 4.748], [9.344, 9.601, 4.281], [11.581, 3.281, 7.68], [0.507, 9.807, 4.366], [2.879, 4.646, 8.417], [6.65, 10.394, 4.526], [5.085, 5.478, 8.084], [4.316, 3.156, 9.809], [10.58, 10.975, 6.981], [2.424, 11.499, 2.794], [1.123, 5.817, 2.931], [3.041, 5.546, 4.221], [3.692, 11.407, 5.791], [6.652, 6.334, 9.614], [5.259, 10.207, 11.43], [5.851, 2.041, 5.519], [0.599, 5.005, 9.215], [2.92, 9.604, 7.286], [8.445, 9.037, 9.134], [0.347, 3.887, 5.377], [11.01, 6.991, 5.496], [10.538, 4.873, 3.057], [9.338, 2.043, 1.866], [6.94, 9.574, 7.173], [10.487, 1.274, 8.64], [5.579, 7.504, 3.341], [7.643, 4.613, 2.143], [3.026, 10.816, 10.84], [6.772, 8.448, 10.865], [10.902, 6.758, 7.961], [0.961, 0.736, 9.628], [8.522, 6.836, 8.209], [4.643, 3.306, 1.114], [8.321, 2.229, 9.593]]}}, "run_times": ["melt and quenches on learned NEPs in LAMMPS, and an anneal on PET-MAD-S 1.6, 6 runs (102 to 106 atoms): 5,297 to 5,809 s each on 4 vCPUs (AMD EPYC).", "r²SCAN+rVV10 relaxation in VASP, 6 runs (102 to 106 atoms): 1,166 to 1,955 s each on 16 vCPUs (AMD EPYC, Intel Xeon).", "r²SCAN response to a field in VASP, 4 runs (105 to 106 atoms): 1,342 to 2,038 s each on 16 vCPUs (AMD EPYC, Intel Xeon).", "r²SCAN+rVV10 force constants in VASP, with no result: 565 s on 16 vCPUs (AMD EPYC).", "r²SCAN+rVV10 elastic constants in VASP, 6 runs (102 to 106 atoms): 1,312 to 3,798 s each on 16 vCPUs (AMD EPYC).", "HSE06 levels in VASP, 4 runs (105 to 106 atoms): 80 to 119 s each on 16 vCPUs (AMD EPYC).", "r²SCAN optical spectrum in VASP, 4 runs (105 to 106 atoms): 636 to 993 s each on 16 vCPUs (AMD EPYC).", "r²SCAN+rVV10 force constants in VASP, 3 runs (105 to 106 atoms): 749 to 950 s each on 16 vCPUs (AMD EPYC)."]}